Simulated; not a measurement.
{"formula": "Sr2IrIn6", "space_group": "P-3m1", "property": "relaxed structure and formation energy", "method": {"name": "r²SCAN", "program": "dft", "known_error": "On alloys and other crystals with few anions or none in our tests, it missed measured formation enthalpies by 0.05 eV per atom and volumes by 1.5% on average. Its competing phases and elements may have used any of our builds. Put on one zero, their energies agreed within 0.13 meV per atom in nine of ten, but about one magnetic run in fifty ended in another state."}, "notes": ["The values with spin–orbit coupling rest on a further run, with no atom moved. All the others leave it out.", "The hull is built from a list of measured and predicted phases of these elements, in the same method. Most of those were relaxed by a learned potential and then loosely by DFT, which in a few left the potential's cell as it was.", "In our tests the cohesive energies of 22 transition metals missed by 0.4 eV per atom on average, and a compound carries its elements' errors in proportion.", "The states at the Fermi level are averaged over about 0.1 eV.", "The formation energy is relative to fcc Sr (ferromagnetic in r²SCAN, unlike the real metal; the moments lower that metal by about 8 meV per Sr atom), fcc Ir and tetragonal In.", "Our list of phases has no other structure of this formula, so none was compared."], "structure": {"cell": {"a": 6.613, "c": 6.146}, "sites": [["Sr", "2d", "1/3", "2/3", 0.178], ["Ir", "1a", 0, 0, 0], ["In", "6i", 0.1708, 0.8292, 0.6919]], "relaxed_in": "r²SCAN", "before_relaxation": {"source": "a calculated one from the Alexandria database", "space_group": "P-3m1", "cell": {"a": 6.696, "c": 6.15}, "sites": [["Sr", "2d", "1/3", "2/3", 0.1825], ["Ir", "1a", 0, 0, 0], ["In", "6i", 0.1711, 0.8289, 0.6927]]}}, "values": {"formation_energy_eV_per_atom": -0.429, "energy_above_hull_meV_per_atom": 98, "cohesive_energy_eV_per_atom": 3.22, "band_gap_eV": 0.0, "states_at_fermi_level_per_eV_per_atom": 0.43, "unenhanced_sommerfeld_coefficient_mJ_per_K2_per_mol_of_atoms": 1.01, "density_g_per_cm3": 7.54, "volume_Å3_per_atom": 25.86, "magnetic_order": "none", "formation_energy_with_spin_orbit_eV_per_atom": -0.432, "band_gap_with_spin_orbit_eV": 0.0, "states_at_fermi_level_with_spin_orbit_per_eV_per_atom": 0.45, "dimensions_of_bonding": 3, "is_polar": false, "nearest_neighbours_Å": {"Ir–In": 2.72, "Sr–In": 3.4}, "neighbours": {"Sr": "12 In (6 at 3.40, 3 at 3.52 and 3 at 3.67 Å)", "Ir": "6 In at 2.72 Å [octahedron, angles 77 to 103°]", "In": "1 Ir at 2.72 Å, 6 In (2 at 3.06, 2 at 3.22 and 2 at 3.39 Å) and 4 Sr (2 at 3.40, 1 at 3.52 and 1 at 3.67 Å)"}, "shortest_distances_of_other_pairs_Å": {"Sr–Ir": 3.97}, "lowest_mixture_of_other_formulas": [{"formula": "SrIrIn4", "space_group": "Pmma", "share_of_atoms": 0.667, "formation_energy_eV_per_atom": -0.48, "structure_is_from": "the Materials Project"}, {"formula": "SrIn2", "space_group": "P6_3/mmc", "share_of_atoms": 0.333, "formation_energy_eV_per_atom": -0.621, "structure_is_from": "the Materials Project"}], "energy_above_that_mixture_meV_per_atom": 98}, "notes_on_the_results": {"notes": ["DFT reaches this structure both by itself and after a learned potential has taken the relaxation's first steps. No distortion of lower symmetry was looked for, except any that an order of spins or orbitals brings, so the crystal may be unstable against one.", "No lower state came from starting with parallel or opposed spins."]}, "run_times": {"relaxation_and_ground_state": ["The learned potential PET-MAD, first guess at the structure, which DFT may not use (9 atoms): 10 s on 4 vCPUs (AMD EPYC).", "r²SCAN single point, 8 runs (9 atoms): from 5 s (162 k-points, light settings) to 14 s (486 k-points) on 4 vCPUs (AMD EPYC), summing to 71 s.", "r²SCAN single point, 3 runs (18 atoms, spin-polarised, light settings): from 7 s (81 k-points) to 14 s (90 k-points) on 16 vCPUs (AMD EPYC), summing to 33 s.", "r²SCAN relaxation (9 atoms, 180 k-points, 6 steps): 5 s on 16 vCPUs (AMD EPYC).", "r²SCAN relaxation (9 atoms, 80 k-points, 4 steps): 9 s on 4 vCPUs (AMD EPYC).", "r²SCAN single point with band energies (9 atoms, 180 k-points, bands at 142 k-points): 25 s on 16 vCPUs (Intel Xeon).", "r²SCAN single point with density of states (9 atoms, 5×5×5 k-mesh, 10×10×10 k-mesh for the density of states): 6 s on 16 vCPUs (AMD EPYC).", "r²SCAN+SOC single point with density of states (9 atoms, 5×5×5 k-mesh, 10×10×10 k-mesh for the density of states): 19 s on 16 vCPUs (AMD EPYC).", "Together these used 29 vCPU-minutes."]}}